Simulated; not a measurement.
{"formula": "Sr4FeRh2O9", "space_group": "P321", "property": "band gap", "method": {"name": "HSE06, without phonons or spin–orbit coupling", "program": "dft", "known_error": "In our tests on 44 magnetic insulators of 3d metals, HSE06 missed the measured gap, mostly an edge of absorption, by 0.7 eV on average, and was usually too wide."}, "notes": ["An atomic sphere holds only a third to three quarters of a 4d or 5d ion's spin.", "The remaining notes are on the crystal's structure and ground state.", "r²SCAN+U can choose the wrong magnetic order, or give one to a crystal that really has none."], "caution": "Some of these results are doubtful; see the notes after them.", "values": {"band_gap_eV": 1.41, "gap_type": "direct", "valence_top_at": "A", "conduction_bottom_at": "A", "least_direct_gap_eV": 1.41, "sizes_of_the_largest_moments_within_atomic_spheres_μB": {"Fe": 3.99, "Rh": 0.39, "O": 0.15}}, "structure": {"cell": {"a": 9.639, "c": 8.008}, "sites": [["Sr", "3e", 0.3648, 0, 0], ["Sr", "3f", 0.3262, 0, 0.5], ["Sr", "6g", 0.0277, 0.6961, 0.7547], ["Fe", "1a", 0, 0, 0], ["Fe", "2d", "1/3", "2/3", 0.2357], ["Rh", "2c", 0, 0, 0.3389], ["Rh", "2d", "1/3", "2/3", 0.5719], ["Rh", "2d", "1/3", "2/3", 0.8945], ["O", "3f", 0.8366, 0, 0.5], ["O", "6g", 0.0064, 0.1612, 0.1771], ["O", "6g", 0.1563, 0.5099, 0.7346], ["O", "6g", 0.1826, 0.6834, 0.0545], ["O", "6g", 0.1905, 0.6887, 0.4103]], "relaxed_in": "r²SCAN+U (U = 2.5 eV on Fe)", "starting_structure": "a calculated one from the Materials Project"}, "ground_state": {"method": "r²SCAN+U", "program": "dft", "energy_above_hull_meV_per_atom": 0, "band_gap_eV": 0.35, "magnetic_order": "ferrimagnetic", "kind_of_order_is_decided_in_this_method": false}, "notes_on_the_results": {"notes": ["Both edges belong to the minority spin.", "HSE06 can hold up moments and open a false gap in a compound of a 4d or 5d metal that is really a metal, as many ruthenates and molybdates are.", "The remaining notes are on the crystal's structure and ground state.", "The magnetic order is undecided, since the lowest states are too close to rank with confidence.", "The ground state leaves out spin–orbit coupling, which is strong on Rh, and can change or remove the moments, and with them the order and any gap."]}, "run_times": {"this_property": ["HSE06 single point with band energies (48 atoms, 18 k-points, bands at 2 k-points, spin-polarised): 2.9 min on 32 vCPUs (AMD EPYC)."]}}